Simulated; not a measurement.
{"what": "Modifying a surface, as before an etch: added F, on bare InP(110)", "coverage": "18 F atoms in the cell, which is 12.2 per nm², or 3 for each (1×1) cell of the unreconstructed face", "series": "The coverage changes, through 2, 4, 6, 8, 12, 16, 18, 24 and 30 in the cell.", "method": "Plane-wave PAW DFT in our DFT code, with a smooth cutoff centred on 570 eV, a Γ-centred 3×3 mesh, a dipole correction, and Gaussian smearing of 0.02 eV, extrapolated to zero. Slabs and gases were relaxed in r²SCAN+rVV10. RPBE, rev-vdW-DF2 and HSE06 are single points on the r²SCAN+rVV10 structures and lattice, and of those only rev-vdW-DF2 has dispersion. The cell keeps the untreated lattice, so a modified layer can be strained. Energies have no zero-point, thermal or spin–orbit terms, and none is a barrier. Each slab's energy had a search for lower electronic states, spin-polarised ones included (a lighter one in HSE06). Each gas is the lowest of a few shapes, in each functional's own lowest spin, which needn't be the measured ground state.", "starting_surface": "In₃₀P₃₀, over 147.0 Å². The slab was cut from the bulk crystal, with 5 atomic layers and a bare, relaxed back. The lowest 2 are held.", "search": "Basin hopping with short anneals, on the learned potentials PET-MAD-XS and PET-MAD-S (1.6), which have no spin, tried 16,722 structures, with the added atoms on the surface, in its bonds and beneath it. From the lowest, 400 more were tried on another learned potential. The lowest structures on like materials, at a neighbouring coverage (after a further search) and with other added elements were also tried here, first on a learned potential. The surface's own atoms could move, but none was added or lost. A structure didn't count if a molecule had come off, if two like added atoms had bonded, if one lay among the held atoms, or if it stood over 6 Å above the starting top. DFT calculated 20 of them and relaxed 12, with PET-MAD-S choosing the optimiser's steps. The lowest in this cell needn't be the real surface's form, nor one that it can reach.", "known_errors": "This kind's check against measurements passed for structures, and missed for energies and levels. In r²SCAN+rVV10, 25 bond lengths of adatoms on metals, Si and Ge were off by a mean 1.3% (0.03 Å), and the commonest site was right in all 30 layers, though for I on Ni(100) the lowest structure was a rebuilt one, and not the measured overlayer. It overbound H, O, Cl and I on metals by a mean 12% of the bond to the free atom (0.41 eV in 14 cases, against a mark of 8%), and by 28% in the four with a halogen. On those 14, rev-vdW-DF2 erred by 12% and RPBE by 5%. They take the lowest calculated coverage, which can be below the measured one. In r²SCAN+rVV10, eight changes of a work function, ionisation energy or electron affinity were off by a mean 38% (0.51 eV, against a mark of 25%), and 11 of 12 measured signs were right. The largest error was 87% (2.6 eV), for O on diamond, where the search found a rebuilt layer that the real surface needn't have. No binding energy was checked on a semiconductor. Against nine measured enthalpies of reactions among main-group gases, the bare electronic energies were off by a mean 2% (0.16 eV) in r²SCAN+rVV10, 8% in RPBE, 5% in rev-vdW-DF2 and 2% in HSE06. Against four of tungsten's fluorides, which also lack spin–orbit coupling, r²SCAN+rVV10 overbound by a mean 7% (0.9 eV). Removal energies haven't been checked against measurements, and aren't etch rates. They can jump by several eV between coverages, with how well the hole heals. Of about 1,600 whose remaining atoms another calculation also reached, a fifth were over 10% lower with the rest in its lowest known form. RPBE's removal energies can be far below the others'. In one test each on Si, TiN and HfO₂, relaxing the slabs in RPBE at its own volume raised them by 1, 5 and 19% (up to 0.65 eV), which closed under a fifth of that difference. A second search, twice as hard and from another seed, ended over 0.05 eV a cell above or below the first in 3 of 78 plain overlayers, and in 33 of 76 rebuilt layers. Those 33 differed by a median 3% of the mean reaction energy (0.04 eV), and four by over 10%. On the same structures and one k-point, VASP differed from our DFT code by a mean 0.7% in both 173 reaction energies (0.01 eV) and 100 removal energies (0.03 eV). Lower structures can still have been missed. A rebuilt layer's shift of levels depends on the structure that its search ended in, which all the methods share. In 76 such layers a second search moved it by a mean 22% (0.24 eV) in r²SCAN+rVV10, and by up to 2 eV, with a change of sign. It moved 78 plain overlayers' shifts by a mean 4%, and seven of those by 0.05 to 0.5 eV.", "lowest_structure_in_r²SCAN+rVV10": "Back bonds broken in the cell: 7. Added atoms that lie beneath a neighbour: 7. Atoms other than H, N, O, S and halogens that lie over 1.2 Å from the starting places that they best match: 3 P (up to 3.7 Å; 2 lifted by over 1.5 Å, and at most 1.7). New bonds among the surface's own atoms: 1 P–P.", "reaction_energies_eV (negative is downhill)": [{"reaction": "1/2 F₂(g) → F(surface)", "mean_from_the_starting_surface": {"r²SCAN+rVV10": -3.54, "RPBE": -3.01, "rev-vdW-DF2": -3.29, "HSE06": -3.35}, "methods_on_its_sign": "they agree", "mean_from_16_to_18_in_the_cell": {"r²SCAN+rVV10": -3.45, "RPBE": -3.07, "rev-vdW-DF2": -3.28, "HSE06": -3.17}}, {"reaction": "F(g) → F(surface)", "mean_from_the_starting_surface": {"r²SCAN+rVV10": -4.4, "RPBE": -3.99, "rev-vdW-DF2": -4.46, "HSE06": -4.12}, "methods_on_its_sign": "they agree"}, {"reaction": "HF(g) → F(surface) + 1/2 H₂(g)", "mean_from_the_starting_surface": {"r²SCAN+rVV10": -0.73, "RPBE": -0.31, "rev-vdW-DF2": -0.57, "HSE06": -0.44}, "methods_on_its_sign": "they agree"}], "taking_off_an_atom": {"about": "The energy to take one atom of the surface into the gas, alone or with ligands from within 5 Å. PET-MAD-S ranked up to 12 unlike atoms that have enough within that reach, mostly with only their own and the nearest others, and DFT relaxed what the easiest of those left behind. That had no further search, so each value is an upper bound on its reaction's energy in this cell. A lone atom was taken from a modified site. Bonds and moves are net changes, since a like atom can drop into the hole. Only these products were tried.", "from_this_surface": [{"leaves_as": "In(g)", "its_unpaired_electrons_in_r²SCAN+rVV10": 1, "energy_eV": {"r²SCAN+rVV10": 4.8, "RPBE": 3.81, "rev-vdW-DF2": 4.3, "HSE06": 4.43}, "methods_on_the_sign": "they agree", "bonds_cut": {"In–P": 2, "In–F": 3}, "net_bonds_gained_by_the_rest": {"P–P": 1, "In–F": 1, "In–P": -1}, "atoms_tried": 8, "largest_move_of_the_rest_Å": 1.8}, {"leaves_as": "InF₃(g)", "its_unpaired_electrons_in_r²SCAN+rVV10": 0, "energy_eV": {"r²SCAN+rVV10": 5.41, "RPBE": 2.9, "rev-vdW-DF2": 4.23, "HSE06": 4.69}, "methods_on_the_sign": "they agree", "bonds_cut": {"In–P": 2, "In–F": 1, "P–F": 2}, "net_bonds_gained_by_the_rest": {"In–F": 1, "P–P": 1, "In–P": -1, "P–F": -1}, "its_ligands": "It had 2 of its 3 ligands, and took 1 from other atoms.", "atoms_tried": 6, "largest_move_of_the_rest_Å": 1.74}, {"leaves_as": "PF₃(g)", "its_unpaired_electrons_in_r²SCAN+rVV10": 0, "energy_eV": {"r²SCAN+rVV10": 2.22, "RPBE": 0.11, "rev-vdW-DF2": 1.33, "HSE06": 1.16}, "methods_on_the_sign": "they agree", "bonds_cut": {"P–P": 1, "In–P": 2, "P–F": 2, "In–F": 2}, "net_bonds_gained_by_the_rest": {"In–In": 1, "In–P": 1, "In–F": -2, "P–F": -1}, "its_ligands": "It had none of its 3 ligands, and took 3 from other atoms.", "atoms_tried": 6, "largest_move_of_the_rest_Å": 2.72}], "from_the_starting_surface": [{"leaves_as": "In(g)", "its_unpaired_electrons_in_r²SCAN+rVV10": 1, "energy_eV": {"r²SCAN+rVV10": 5.54, "RPBE": 4.17, "rev-vdW-DF2": 4.62, "HSE06": 5.3}, "methods_on_the_sign": "they agree", "bonds_cut": {"In–P": 3}, "net_bonds_gained_by_the_rest": {"P–P": 2, "In–P": -2}, "atoms_tried": 2, "largest_move_of_the_rest_Å": 1.55, "with_the_rest_in_its_lowest_known_form": {"about": "Another calculation reached a lower structure of the remaining atoms, by taking InO off the surface with added O (1 in the cell). Getting there from this one may take several hops, which weren't calculated.", "energy_eV": {"r²SCAN+rVV10": 5.02, "RPBE": 3.9, "rev-vdW-DF2": 4.41, "HSE06": 4.75}}}]}, "the_modified_layer": {"about": "All in r²SCAN+rVV10, as means over each group. For the surface's own atoms, two numbers are the values before and after the modification. Bonds are judged by distance. A back bond joins two of the starting surface's atoms, other than H and terminal groups, and counts as broken once it's 25% longer or another atom has gone into it. ICOHP (more negative for a stronger covalent bond, and not a bond energy) and the bond order ICOBI come from our DFT code's own, still provisional projection, and compare only between bonds of the same elements. Bader's charges are left out where their basins are in doubt. Löwdin's depend on the projection, and show only trends.", "added_atoms": [{"atoms": "6 F, bonded to 1 P", "height_over_those_Å": 0.72, "Bader_charge_e": -0.82, "Löwdin_charge_e": -0.43, "F–P": {"length_Å": 1.574, "ICOHP_eV": -9.4, "ICOBI": 0.64}}, {"atoms": "3 F, bonded to 2 In", "height_over_those_Å": 0.51, "Bader_charge_e": -0.78, "Löwdin_charge_e": -0.51, "F–In": {"length_Å": 2.166, "range_Å": [2.1, 2.26], "ICOHP_eV": -3.23, "ICOBI": 0.33}}, {"atoms": "2 F, bonded to 2 In, with at least one of those over 0.6 Å above it", "height_over_those_Å": 0.01, "Bader_charge_e": -0.8, "Löwdin_charge_e": -0.51, "F–In": {"length_Å": 2.134, "range_Å": [2.1, 2.19], "ICOHP_eV": -3.25, "ICOBI": 0.31}}, {"atoms": "2 F, bonded to 1 In and 1 P", "height_over_those_Å": 0.79, "Bader_charge_e": -0.8, "Löwdin_charge_e": -0.42, "F–In": {"length_Å": 2.222, "ICOHP_eV": -2.82, "ICOBI": 0.27}, "F–P": {"length_Å": 1.717, "ICOHP_eV": -6.52, "ICOBI": 0.47}}, {"atoms": "2 F, bonded to 1 In and 1 P, with at least one of those over 0.6 Å above it", "height_over_those_Å": -0.12, "Bader_charge_e": -0.82, "Löwdin_charge_e": -0.43, "F–In": {"length_Å": 2.303, "range_Å": [2.27, 2.34], "ICOHP_eV": -2.27, "ICOBI": 0.22}, "F–P": {"length_Å": 1.692, "ICOHP_eV": -6.91, "ICOBI": 0.49}}, {"atoms": "2 F, bonded to 1 P, with at least one of those over 0.6 Å above it", "height_over_those_Å": -1.2, "Bader_charge_e": -0.84, "Löwdin_charge_e": -0.44, "F–P": {"length_Å": 1.619, "ICOHP_eV": -8.39, "ICOBI": 0.58}}, {"atoms": "1 F, bonded to 3 In, with at least one of those over 0.6 Å above it", "height_over_those_Å": 0.07, "Bader_charge_e": -0.81, "Löwdin_charge_e": -0.5, "F–In": {"length_Å": 2.329, "range_Å": [2.23, 2.44], "ICOHP_eV": -2.19, "ICOBI": 0.24}}], "lowest_and_highest_added_atom_over_the_starting_top_Å": [-1.75, 2.76], "mean_distance_to_the_nearest_like_added_atom_Å": {"F": 2.45}, "the_surface's_atoms": [{"atoms": "3 In, bonded to 1 F of the added atoms", "rise_Å": 0.15, "Bader_charge_e": [0.89, 1.12], "change_of_Löwdin_charge_e": 0.19, "back_bonds_an_atom": {"before": 3.3, "kept": 3.0, "broken": 0.3}, "kept_back_bonds": {"to": "P", "length_Å": [2.529, 2.566], "ICOHP_eV": [-4.71, -4.45], "ICOBI": [0.857, 0.806]}}, {"atoms": "4 In, bonded to 2 F of the added atoms", "rise_Å": 0.08, "Bader_charge_e": [0.9, 1.36], "change_of_Löwdin_charge_e": 0.4, "back_bonds_an_atom": {"before": 3.5, "kept": 2.5, "broken": 1.0}, "kept_back_bonds": {"to": "P", "length_Å": [2.544, 2.546], "ICOHP_eV": [-4.53, -4.62], "ICOBI": [0.803, 0.789]}}, {"atoms": "2 In, bonded to 3 F of the added atoms", "rise_Å": 0.26, "Bader_charge_e": [0.87, 1.47], "change_of_Löwdin_charge_e": 0.47, "back_bonds_an_atom": {"before": 3.0, "kept": 2.0, "broken": 1.0}, "kept_back_bonds": {"to": "P", "length_Å": [2.514, 2.557], "ICOHP_eV": [-4.81, -4.48], "ICOBI": [0.883, 0.801]}}, {"atoms": "2 lifted P, bonded to 6 F of the added atoms", "rise_Å": 1.63, "Bader_charge_e": [-0.82, 4.02], "change_of_Löwdin_charge_e": 2.78, "back_bonds_an_atom": {"before": 3.0, "kept": 0.0, "broken": 3.0}}], "broken_back_bonds_in_the_cell": 7}, "levels_eV": {"about": "The edges are the highest filled and lowest empty levels on the mesh, from the vacuum over the top face. The whole slab's are often states of its untreated back, so the upper half's take only levels with a third or more of their weight above about the starting slab's middle, and can jump by 1 eV or more as a level crosses that share. They are a thin slab's, which may be surface states, and aren't the bulk's ionisation energy or electron affinity.", "edges": {"r²SCAN+rVV10": {"before": {"whole_slab": [-5.41, -4.01], "upper_half": [-5.41, -4.01]}, "after": {"whole_slab": [-6.29, -4.9], "upper_half": [-6.52, -4.9]}}, "HSE06": {"before": {"whole_slab": [-5.6, -3.83], "upper_half": [-5.6, -3.83]}, "after": {"whole_slab": [-6.53, -4.76], "upper_half": [-6.78, -4.76]}}}, "rise_of_the_vacuum_level_over_the_held_atoms'_potential": {"r²SCAN+rVV10": 0.82, "RPBE": 0.85, "rev-vdW-DF2": 0.89, "HSE06": 0.87}}, "other_structures": {"others_that_r²SCAN+rVV10_relaxed_to_within_0.01_to_0.2_eV_a_cell": 0}, "structure": {"about": "Relaxed in r²SCAN+rVV10, in Cartesian Å, and without its 24 deepest atoms.", "cell": [[12.486, 0.0, 0.0], [0.0, 11.772, 0.0], [0.0, 0.0, 28.0]], "added": ["F 6.64 3.95 13.54", "F 5.83 6.08 13.54", "F 6.52 11.10 13.40", "F 5.17 9.25 13.38", "F 4.60 4.43 12.50", "F 7.28 9.17 12.40", "F 7.68 5.60 12.26", "F 4.63 11.11 12.10", "F 6.47 3.93 11.28", "F 5.65 6.05 11.28", "F 10.64 5.26 11.22", "F 6.72 11.03 11.14", "F 5.40 9.19 11.12", "F 5.21 1.52 10.02", "F 7.92 1.55 9.80", "F 7.26 7.56 9.76", "F 10.65 1.28 9.76", "F 4.63 7.35 9.03"], "others": ["P 6.11 4.96 12.48", "P 5.99 10.08 12.33", "P 10.52 10.17 11.75", "P 1.98 7.58 10.97", "P 1.66 1.49 10.89", "P 10.48 8.24 10.59", "In 8.81 6.30 10.49", "In 12.33 6.38 10.45", "In 12.31 11.56 10.38", "In 8.85 11.49 10.28", "In 3.65 0.15 10.27", "In 3.64 5.93 10.22", "In 6.37 2.82 8.76", "P 8.35 4.52 8.68", "In 1.93 2.79 8.66", "P 12.47 4.50 8.62", "In 2.12 8.68 8.57", "P 4.12 4.17 8.54", "P 4.11 10.31 8.44", "In 10.40 3.04 8.42", "In 6.18 8.78 8.41", "P 0.08 10.23 8.26", "P 8.27 10.25 8.20", "In 10.41 8.92 8.13", "In 4.17 5.78 6.50", "P 6.21 1.59 6.46", "In 8.29 5.84 6.45", "In 0.06 5.83 6.43", "In 4.14 0.05 6.40", "P 2.07 1.56 6.40", "P 2.12 7.32 6.40", "P 10.41 1.52 6.38", "In 0.04 0.06 6.35", "In 8.27 0.12 6.32", "P 6.23 7.31 6.32", "P 10.42 7.24 6.28"]}, "run_times": ["r²SCAN+rVV10 relaxation of the starting surface in our DFT code, with other functionals' single points (60 atoms): 1,436 s on 16 vCPUs (AMD EPYC 9755).", "r²SCAN+rVV10 relaxations of a gas in our DFT code, with other functionals' single points, 7 runs (1 to 4 atoms): 29 to 1,851 s each on 8 vCPUs (AMD EPYC, Intel Xeon).", "relaxations with the treatment undone, on the learned potential PET-MAD-S (1.6): 33 s on 16 vCPUs (Intel Xeon 6975P-C).", "r²SCAN+rVV10 relaxations of the surfaces that products leave behind, in our DFT code, with other functionals' single points (59 atoms): 3,367 s on 16 vCPUs (AMD EPYC).", "HSE06 single points in our DFT code, from r²SCAN+rVV10's states (59 atoms): 3,872 s on 32 vCPUs (AMD EPYC 9755).", "basin hopping on the learned potentials PET-MAD-XS and PET-MAD-S (1.6), 4 runs (78 atoms): 2,252 to 2,485 s each on 16 vCPUs (AMD EPYC).", "random changes to structures, with no calculation, 2 runs: 6 s each on 4 vCPUs (AMD EPYC).", "relaxations with a learned potential, and not DFT, 8 runs (78 atoms): 1 to 40 s each on one shared H100.", "r²SCAN+rVV10 relaxations of a coverage's candidates in our DFT code, with other functionals' single points (78 atoms): 6,921 s on 16 vCPUs (Intel Xeon).", "r²SCAN+rVV10 relaxations of the surfaces that products leave behind, in our DFT code, with other functionals' single points (77 atoms): 6,740 s on 32 vCPUs (Intel Xeon).", "HSE06 single points in our DFT code, from r²SCAN+rVV10's states (78 atoms): 173 s on one H100."]}